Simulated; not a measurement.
{"formula": "Zn4MnTe5", "space_group": "I-4", "property": "relaxed structure and formation energy", "method": {"name": "r²SCAN+rVV10", "program": "dft", "known_error": "On compounds with a large volume per atom in our tests, it missed measured formation enthalpies by 0.06 eV per atom and volumes by 1.7% on average. Its competing phases and elements may have used one too. Put on one zero, their energies agreed within 0.13 meV per atom in nine of ten, but about one magnetic run in fifty ended in another state."}, "notes": ["A learned potential took the relaxation's first steps, and DFT finished it. No distortion of lower symmetry was looked for, except any that an order of spins or orbitals brings, so the crystal may be unstable against one.", "The values with spin–orbit coupling rest on a further run, with no atom moved and the spins started along c. All the others leave it out.", "The hull is built from a list of measured and predicted phases of these elements, in the same method. Most of those were relaxed by a learned potential and then loosely by DFT, which in a few left the potential's cell as it was.", "In our tests the cohesive energies of 22 transition metals missed by 0.4 eV per atom on average, and a compound carries its elements' errors in proportion.", "A label such as Te1 counts that element's sites, in the structure's order.", "The formation energy is relative to hcp Zn, antiferromagnetic δ-Mn (lower in r²SCAN+rVV10 than its usual form) and trigonal Te.", "Its gap is called direct or indirect in the zone of the magnetic cell, which is twice as large as the crystal's primitive cell and folds its bands.", "Without a U, the gap in r²SCAN+rVV10 of a compound with moments on an open d shell can be several times too narrow.", "With spin–orbit coupling a gap in r²SCAN+rVV10 is usually too narrow, so it needn't be nearer the real one than the gap without.", "r²SCAN+rVV10 can choose the wrong magnetic order, or give one to a crystal that really has none."], "caution": "Some of these results are doubtful; see the notes after them.", "values": {"formation_energy_eV_per_atom": -0.528, "energy_above_hull_meV_per_atom": 13, "cohesive_energy_eV_per_atom": 2.8, "band_gap_eV": 1.89, "gap_is_direct": false, "least_direct_gap_eV": 2.01, "density_g_per_cm3": 5.52, "volume_Å3_per_atom": 28.7, "magnetic_order": "antiferromagnetic", "kind_of_order_is_decided_in_this_method": true, "net_moment_μB_per_formula_unit": 0.0, "formation_energy_with_spin_orbit_eV_per_atom": -0.519, "band_gap_with_spin_orbit_eV": 1.66, "dimensions_of_bonding": 3, "is_polar": false, "nearest_neighbours_Å": {"Zn–Te": 2.64, "Mn–Te": 2.71}, "neighbours": {"Zn": "4 Te at 2.64 Å [ZnTe₄ tetrahedron]", "Mn": "4 Te at 2.71 Å [MnTe₄ tetrahedron]", "Te1": "4 Zn at 2.64 Å", "Te2": "3 Zn at 2.64 Å and 1 Mn at 2.71 Å"}, "lowest_mixture_of_other_formulas": [{"formula": "ZnTe", "space_group": "F-43m", "share_of_atoms": 0.8, "formation_energy_eV_per_atom": -0.534, "structure_is_from": "the Materials Project"}, {"formula": "MnTe", "space_group": "P4/nmm", "share_of_atoms": 0.2, "formation_energy_eV_per_atom": -0.568, "structure_is_from": "our own calculations"}], "energy_above_that_mixture_meV_per_atom": 13}, "structure": {"cell": {"a": 9.679, "c": 6.128}, "sites": [["Zn", "8g", 0.0999, 0.3022, 0.5005], ["Mn", "2a", 0, 0, 0], ["Te", "2c", 0, 0.5, 0.25], ["Te", "8g", 0.1025, 0.7964, 0.7428]], "relaxed_in": "r²SCAN+rVV10", "before_relaxation": {"source": "a calculated one, made by putting other elements into a structure from the Materials Project or the Crystallography Open Database and relaxing it with the learned potential PET-OMat", "space_group": "I-4", "cell": {"a": 9.825, "c": 6.213}, "sites": [["Zn", "8g", 0.0999, 0.3015, 0.5008], ["Mn", "2a", 0, 0, 0], ["Te", "2c", 0, 0.5, 0.25], ["Te", "8g", 0.1015, 0.7981, 0.7457]]}}, "notes_on_the_results": {"notes": ["Through its 4 Te, Zn shares corners with 9 Zn (Zn–Te–Zn 109 to 111°) and 3 Mn. Through its 4 Te, Mn shares corners with 12 Zn.", "The MnTe in the mixture lies 12 meV per atom below its usual form, which is in space group P6_3/mmc (COD 1537607).", "Another structure of this formula, one built by analogy with a form of Zn₄MnSe₅, in space group Cm, lies 2 meV per atom below the crystal, which counts as a tie, and has nearly the same volume.", "The relaxed crystal is itself among the listed phases, one built by analogy with a form of Cd₄MnTe₅.", "Its band edges weren't searched for again with spin–orbit coupling, so its gap with that may be too wide."]}, "run_times": {"relaxation_and_ground_state": ["r²SCAN+rVV10 single point, 5 runs (spin-polarised): from 17 s (10 atoms, 32 k-points, light settings) to 82 s (10 atoms, 160 k-points) on 4 vCPUs, summing to 3.5 min.", "r²SCAN+rVV10 single point, 2 runs (20 atoms, 16 k-points, spin-polarised, light settings): 10 to 17 s each on 16 vCPUs (AMD EPYC).", "r²SCAN+rVV10 relaxation (10 atoms, 32 k-points, spin-polarised, 5 steps): 17 s on 4 vCPUs (AMD EPYC 9R45).", "r²SCAN+rVV10 single point with band energies (20 atoms, 80 k-points, bands at 38 k-points, spin-polarised): 1.7 min on 4 vCPUs (AMD EPYC 9R45).", "r²SCAN+rVV10 single point with band energies (20 atoms, 80 k-points, bands at 6 k-points, spin-polarised): 4 s on one H100 GPU.", "r²SCAN+rVV10 single point with band energies (20 atoms, 12 k-points, bands at 10 k-points, spin-polarised): 17 s on 16 vCPUs (AMD EPYC).", "r²SCAN+rVV10+SOC single point with band energies (20 atoms, 12 k-points, bands at 10 k-points): 16 s on one H100 GPU.", "Together these used 33 vCPU-minutes and 20 s of an H100."]}}